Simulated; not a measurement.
{"formula": "Ba3Ga2O6", "space_group": "I4/mmm", "property": "band gap", "method": {"name": "HSE06, without phonons or spin–orbit coupling, but for the values that name the coupling", "program": "dft", "known_error": "In our tests on 31 oxides and halides of Zn, Cd, Ga, In, Ge, Sn or Sb, HSE06's gap was nearly always narrower than the measured one, by 0.55 eV on average."}, "notes": ["Coordinates of k are in the reciprocal axes of the conventional cell."], "values": {"band_gap_eV": 2.42, "gap_type": "indirect", "valence_top_at": "zone-boundary point k = (0.5, 0.5, 0.5)", "conduction_bottom_at": "Γ", "least_direct_gap_eV": 2.94, "least_direct_gap_at": "Γ", "band_gap_with_spin_orbit_eV": 2.42}, "structure": {"cell": {"a": 3.962, "c": 21.65}, "sites": [["Ba", "2a", 0, 0, 0], ["Ba", "4e", 0, 0, 0.182], ["Ga", "4e", 0, 0, 0.3947], ["O", "4e", 0, 0, 0.3084], ["O", "8g", 0, 0.5, 0.0873]], "relaxed_in": "r²SCAN", "starting_structure": "a calculated one from the Open Quantum Materials Database"}, "ground_state": {"method": "r²SCAN", "program": "dft", "energy_above_hull_meV_per_atom": 80, "band_gap_eV": 1.38, "magnetic_order": "none"}, "notes_on_the_results": {"notes": ["Spin–orbit coupling doesn't change the gap in r²SCAN on this structure, and so is taken not to change HSE06's."]}, "run_times": {"this_property": ["HSE06 single point with band energies (11 atoms, 147 k-points, bands at 3 k-points): 20 s on 16 vCPUs (AMD EPYC).", "r²SCAN+SOC single point with band energies (11 atoms, 64 k-points, with a search for the band edges over many further k-points): 20 s on 16 vCPUs (AMD EPYC).", "Together these used 11 vCPU-minutes.", "Of these, the runs added for a study of the band edges with spin–orbit coupling (methods run: r²SCAN+SOC) used 5.3 vCPU-minutes.", "A calculation may also rest on runs that weren't added for it."]}}